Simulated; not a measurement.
{"formula": "Ca3V2O8", "space_group": "R-3m", "property": "vacancy", "of": {"defect": "Ca vacancy", "charge": 0}, "method": {"name": "r²SCAN supercell, relaxed in a fixed cell", "program": "dft", "known_error": "In 25 pure metals the vacancy's energy was 0.3 eV from the measured one on average and up to 1.1 eV off, and five vacancies other than O's in compounds with a gap were 0.2 to 1.1 eV too low; no alloy or metallic compound was checked, and of magnetic compounds only two oxides, whose O vacancies were 0.3 and 0.9 eV too high."}, "notes": ["Only the neutral defect was calculated, though in a crystal with a gap a charged one may cost less.", "An element's sites are numbered in the order in which the structure lists them.", "The remaining notes are on the crystal's structure and ground state.", "In our tests on thirteen oxides of pentavalent V, the gap in r²SCAN was from 13% narrower than the measured one to 30% wider, and more often wider."], "caution": "Some of these results are doubtful; see the notes after them.", "values": {"formation_energy_with_its_atom_put_in_its_element_eV": null, "element_as": null, "change_of_net_moment_muB": null}, "structure": {"cell": {"a": 5.523, "c": 18.821}, "sites": [["Ca", "3a", 0, 0, 0], ["Ca", "6c", 0, 0, 0.1962], ["V", "6c", 0, 0, 0.4038], ["O", "6c", 0, 0, 0.3145], ["O", "18h", 0.1642, 0.8358, 0.1005]], "relaxed_in": "r²SCAN", "starting_structure": "a calculated one from the Materials Project"}, "ground_state": {"method": "r²SCAN", "program": "dft", "energy_above_hull_meV_per_atom": 2, "magnetic_order": "none"}, "notes_on_the_results": {"notes": ["Those differ slightly, which adds to the error of any difference between the runs, and can by itself fail a check.", "Its energy isn't settled. Of the 32 atoms over 5.2 Å away, it moves 7 by more than the 0.5 Å that is allowed. The largest such move is O's 1.06 Å, so the supercell may be too small for it, or the crystal unstable. The crystal itself has a lower form, into which the defect lets it relax. With the atom put back, the supercell of 78 atoms relaxes to 13 meV per atom under the crystal, or 1.00 eV in all. There O has moved furthest, by 0.47 Å, and to within 0.1 Å the space group is P1. In a supercell of 78 atoms that repeats every 10.5 Å, the calculation gave 9.23 eV for the vacancy on Ca2, against fcc Ca (space group Fm-3m). The vacancy is set against the supercell relaxed without it, which lies 1.00 eV under the undistorted crystal. A lone vacancy's energy in this crystal may be very different, so nothing here counts as a value. A learned potential (PET-OMat) finds the crystal itself ready to distort, as DFT does, so DFT started from the undistorted crystal. There was no general search for other minima, and one may be lower. Four further starting structures for DFT, on one of the sites, had a new bond between two of the vacancy's anions. One of those gave the lowest form. Its lead over the other forms may include the crystal's own gain. Such a starting structure might lower another site too."]}, "run_times": {"this_property": ["The learned potential PET-OMat, relaxations of a supercell with a vacancy (77 atoms, 2 defect positions): 3.6 min on 16 vCPUs (AMD EPYC).", "r²SCAN relaxation in a fixed cell, 9 runs (8 k-points): from 50 s (77 atoms, 11 steps) to 3.6 min (77 atoms, spin-polarised, 17 steps) on 16 vCPUs, summing to 14 min.", "r²SCAN single point, 17 runs: from 24 s to 61 s (both of those: 77 atoms, 8 k-points, spin-polarised) on 16 vCPUs, summing to 11 min.", "r²SCAN single point, 2 runs (13 atoms): 6 s (48 k-points) and 9 s (108 k-points) on 4 vCPUs (AMD EPYC).", "r²SCAN single point, 2 runs (77 atoms, 8 k-points, spin-polarised): 2.5 to 2.9 min each on 16 vCPUs (AMD EPYC).", "Together these used 9.0 vCPU-hours.", "Its runs, timed or not, include those on the perfect crystal, but not any shared ones behind its element's energy."]}}